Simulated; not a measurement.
{"series": "Ions by the loss of OiPr from Hf(OiPr)ₙ, in the gas", "what_changes": "the number of OiPr ligands, n", "about": "These values are gathered from the members' own records, and the series may have further members that aren't given here. A pair of members is compared in the methods that have both. The methods disagree on it if two put it in opposite orders, each by more than any stated margin, and it's otherwise too close to tell if one is within that margin. Signs are counted likewise. A percentage is null where the mean size is within the margin. Agreement between methods doesn't show that they're right.", "quantities": [{"quantity": "the threshold at 0 K of dissociative attachment, with the electron on what is lost, in eV", "methods_and_checks": ["A threshold is the least energy that an electron has to bring for the parts at rest, with no barrier or resonance calculated, and a negative one means that the step gives out energy. Single points in PySCF, in a triple-zeta basis with diffuse functions (quadruple zeta for CCSD(T)), on ωB97X-D3(BJ) structures, with a shared spin–orbit shift and, unless the value is vertical, zero-point energy. A member may never have been made. Each ion has the lowest form that any start reached. Other isomers weren't searched for, and may lie lower. Thresholds of attachment aren't checked against measurements."], "members": [{"member": "e⁻ + Hf(OiPr) → Hf + OiPr⁻", "note": "One determinant may give only part of the spin–orbit lowering of the free Hf, so thresholds that produce it may be too high.", "ωB97M-V": 3.52, "PBE0-D3(BJ)": 3.56, "r²SCAN-D4": 3.55, "B2GP-PLYP-D3(BJ)": 3.65, "CCSD(T)": 3.61}, {"member": "e⁻ + Hf(OiPr)2 → Hf(OiPr) + OiPr⁻", "ωB97M-V": 3.5, "PBE0-D3(BJ)": 3.44, "r²SCAN-D4": 3.26, "B2GP-PLYP-D3(BJ)": 3.63}, {"member": "e⁻ + Hf(OiPr)3 → Hf(OiPr)2 + OiPr⁻", "ωB97M-V": 3.11, "PBE0-D3(BJ)": 3.31, "r²SCAN-D4": 3.59, "B2GP-PLYP-D3(BJ)": 3.22}, {"member": "e⁻ + Hf(OiPr)4 → Hf(OiPr)3 + OiPr⁻", "ωB97M-V": 3.49, "PBE0-D3(BJ)": 3.38, "r²SCAN-D4": 3.29, "B2GP-PLYP-D3(BJ)": 3.52}], "agreement": {"margin": 0.05, "all methods": {"on_each_member's_sign": {"agree": 4, "disagree": 0}, "on_each_pair's_order": {"agree": 0, "disagree": 2, "too_close_to_tell": 4}}, "PBE0-D3(BJ) against ωB97M-V": {"on_each_member's_sign": {"agree": 4, "disagree": 0}, "on_each_pair's_order": {"agree": 3, "disagree": 0, "too_close_to_tell": 3}, "mean_difference": 0.0175, "mean_absolute_difference_as_percent_of_the_mean_size": 3.0, "mean_absolute_difference_in_changes_between_members_as_percent_of_their_mean_size": 83.1}, "r²SCAN-D4 against ωB97M-V": {"on_each_member's_sign": {"agree": 4, "disagree": 0}, "on_each_pair's_order": {"agree": 0, "disagree": 2, "too_close_to_tell": 4}, "mean_difference": 0.0175, "mean_absolute_difference_as_percent_of_the_mean_size": 7.0, "mean_absolute_difference_in_changes_between_members_as_percent_of_their_mean_size": 192.7}, "B2GP-PLYP-D3(BJ) against ωB97M-V": {"on_each_member's_sign": {"agree": 4, "disagree": 0}, "on_each_pair's_order": {"agree": 3, "disagree": 0, "too_close_to_tell": 3}, "mean_difference": 0.1, "mean_absolute_difference_as_percent_of_the_mean_size": 2.9, "mean_absolute_difference_in_changes_between_members_as_percent_of_their_mean_size": 25.8}}}, {"quantity": "the threshold at 0 K of dissociative ionisation, in eV", "methods_and_checks": ["A threshold is the least energy that an electron has to bring for the parts at rest, with no barrier or resonance calculated, and a negative one means that the step gives out energy. Single points in PySCF, in a triple-zeta basis with diffuse functions (quadruple zeta for CCSD(T)), on ωB97X-D3(BJ) structures, with a shared spin–orbit shift and, unless the value is vertical, zero-point energy. A member may never have been made. Each ion has the lowest form that any start reached. Other isomers weren't searched for, and may lie lower. The check that follows covers only the members that are marked as within it. On 16 measured thresholds of dissociative ionisation (of halomethanes, three hydrides and three carbonyls), ωB97M-V is off by a mean of 0.25 eV (2.1%), which passes the limit of 3% that was set beforehand, as do its trends."], "members": [{"member": "e⁻ + Hf(OiPr) → Hf⁺ + OiPr + 2 e⁻", "note": "In ωB97M-V, Hf⁺ is a mixture of spins (⟨S²⟩ is 0.91, against 0.75 for a pure doublet), and no energy is corrected for that. One determinant may give only part of the spin–orbit lowering of the free Hf⁺, so thresholds that produce it may be too high.", "ωB97M-V": 11.71, "PBE0-D3(BJ)": 11.76, "r²SCAN-D4": 11.77, "B2GP-PLYP-D3(BJ)": 11.92, "CCSD(T)": 11.87}, {"member": "e⁻ + Hf(OiPr)2 → Hf(OiPr)⁺ + OiPr + 2 e⁻", "ωB97M-V": 11.16, "PBE0-D3(BJ)": 11.02, "r²SCAN-D4": 10.86, "B2GP-PLYP-D3(BJ)": 11.25}, {"member": "e⁻ + Hf(OiPr)3 → Hf(OiPr)2⁺ + OiPr + 2 e⁻", "ωB97M-V": 10.94, "PBE0-D3(BJ)": 10.71, "r²SCAN-D4": 10.8, "B2GP-PLYP-D3(BJ)": 10.93}, {"member": "e⁻ + Hf(OiPr)4 → Hf(OiPr)3⁺ + OiPr + 2 e⁻", "ωB97M-V": 10.88, "PBE0-D3(BJ)": 10.67, "r²SCAN-D4": 10.66, "B2GP-PLYP-D3(BJ)": 10.92}], "agreement": {"margin": 0.05, "all methods": {"on_each_member's_sign": {"agree": 4, "disagree": 0}, "on_each_pair's_order": {"agree": 5, "disagree": 0, "too_close_to_tell": 1}}, "PBE0-D3(BJ) against ωB97M-V": {"on_each_member's_sign": {"agree": 4, "disagree": 0}, "on_each_pair's_order": {"agree": 5, "disagree": 0, "too_close_to_tell": 1}, "mean_difference": -0.133, "mean_absolute_difference_as_percent_of_the_mean_size": 1.4, "mean_absolute_difference_in_changes_between_members_as_percent_of_their_mean_size": 33.6}, "r²SCAN-D4 against ωB97M-V": {"on_each_member's_sign": {"agree": 4, "disagree": 0}, "on_each_pair's_order": {"agree": 6, "disagree": 0}, "mean_difference": -0.15, "mean_absolute_difference_as_percent_of_the_mean_size": 1.6, "mean_absolute_difference_in_changes_between_members_as_percent_of_their_mean_size": 42.8}, "B2GP-PLYP-D3(BJ) against ωB97M-V": {"on_each_member's_sign": {"agree": 4, "disagree": 0}, "on_each_pair's_order": {"agree": 5, "disagree": 0, "too_close_to_tell": 1}, "mean_difference": 0.0825, "mean_absolute_difference_as_percent_of_the_mean_size": 0.8, "mean_absolute_difference_in_changes_between_members_as_percent_of_their_mean_size": 26.2}}}, {"quantity": "the threshold at 0 K of dissociative attachment, with the electron on what remains, in eV", "methods_and_checks": ["A threshold is the least energy that an electron has to bring for the parts at rest, with no barrier or resonance calculated, and a negative one means that the step gives out energy. Single points in PySCF, in a triple-zeta basis with diffuse functions (quadruple zeta for CCSD(T)), on ωB97X-D3(BJ) structures, with a shared spin–orbit shift and, unless the value is vertical, zero-point energy. A member may never have been made. Each ion has the lowest form that any start reached. Other isomers weren't searched for, and may lie lower. Thresholds of attachment aren't checked against measurements."], "members": [{"member": "e⁻ + Hf(OiPr)3 → Hf(OiPr)2⁻ + OiPr", "ωB97M-V": 4.71, "PBE0-D3(BJ)": 4.69, "r²SCAN-D4": 4.79, "B2GP-PLYP-D3(BJ)": 4.89}, {"member": "e⁻ + Hf(OiPr)4 → Hf(OiPr)3⁻ + OiPr", "ωB97M-V": 4.88, "PBE0-D3(BJ)": 4.74, "r²SCAN-D4": 4.73, "B2GP-PLYP-D3(BJ)": 4.94}], "agreement": {"margin": 0.05, "all methods": {"on_each_member's_sign": {"agree": 2, "disagree": 0}, "on_each_pair's_order": {"agree": 0, "disagree": 1}}, "PBE0-D3(BJ) against ωB97M-V": {"on_each_member's_sign": {"agree": 2, "disagree": 0}, "on_each_pair's_order": {"agree": 0, "disagree": 0, "too_close_to_tell": 1}, "mean_difference": -0.08, "mean_absolute_difference_as_percent_of_the_mean_size": 1.7, "mean_absolute_difference_in_changes_between_members_as_percent_of_their_mean_size": 70.6}, "r²SCAN-D4 against ωB97M-V": {"on_each_member's_sign": {"agree": 2, "disagree": 0}, "on_each_pair's_order": {"agree": 0, "disagree": 1}, "mean_difference": -0.035, "mean_absolute_difference_as_percent_of_the_mean_size": 2.4, "mean_absolute_difference_in_changes_between_members_as_percent_of_their_mean_size": 135.3}, "B2GP-PLYP-D3(BJ) against ωB97M-V": {"on_each_member's_sign": {"agree": 2, "disagree": 0}, "on_each_pair's_order": {"agree": 0, "disagree": 0, "too_close_to_tell": 1}, "mean_difference": 0.12, "mean_absolute_difference_as_percent_of_the_mean_size": 2.5, "mean_absolute_difference_in_changes_between_members_as_percent_of_their_mean_size": 70.6}}}]}